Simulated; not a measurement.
{"formula": "Sc2ZrRu3", "space_group": "P4/mmm", "property": "optical response and colour of a metal", "method": {"name": "r²SCAN", "program": "dft", "known_error": "In our tests on 21 metals, its reflectance near 633 nm missed the measured one by 4 percentage points in the median, but by 19 to 28 in copper, TiN and AuAl₂, and in an earlier test by 38 in VN."}, "notes": ["The spectrum is that of independent particles, without local fields or spin–orbit coupling. The free electrons' damping isn't calculated, but taken as 0.1 eV. The transitions between bands are smeared by 0.1 eV, and their lifetimes, which would smooth peaks and dips, are left out.", "A reflectance is a flat surface's at normal incidence, and the colour is that of its mirror reflection in daylight. They and ε are means over polarisations. The film is free-standing and has that mean ε, and the sunlight is AM1.5G. The sphere is far smaller than the wavelength, and a value for a range is a mean over photon energy. The dip is the lowest clear local minimum from 390 to 750 nm, and its place is only rough.", "The lowest plasmon is taken as the first energy at which ε₁ rises through zero with an ε₂ under 2, or under 5 if that zero is sharp. The strongest peak of energy loss can lie far higher. Over 8 eV ε₁ often grazes zero, so the plasmon can be many eV wide, and another zero could have counted. Its energy hasn't been tested against measurement."], "caution": "The crystal's structure or ground state is in some doubt; see the notes after the results.", "structure": {"cell": {"a": 3.218, "c": 9.635}, "sites": [["Sc", "2g", 0, 0, 0.3369], ["Zr", "1a", 0, 0, 0], ["Ru", "1d", 0.5, 0.5, 0.5], ["Ru", "2h", 0.5, 0.5, 0.1647]], "relaxed_in": "r²SCAN", "starting_structure": "a calculated one from the Alexandria database"}, "values": {"unscreened_plasma_energy_of_free_electrons_eV": 6.38, "least_unscreened_plasma_energy_over_polarisations_eV": 6.32, "polarisation_of_plasmon_and_onset": "none, as they are those of the mean ε", "lowest_plasmon_eV": 11.52, "interband_onset_eV": null, "reflectance_percent": {"450 nm": 43, "550 nm": 47, "633 nm": 47, "650 nm": 46}, "permittivity_at_633_nm": {"ε1": 6.6, "ε2": 18}, "dip_in_reflectance": {"wavelength_nm": 460, "reflectance_percent": 42}, "interband_ε2": {"0.5 eV": 29, "0.75 eV": 17, "1 eV": 5.4, "1.25 eV": 4.3, "1.5 eV": 11, "2 eV": 17, "3 eV": 16, "5 eV": 12}, "colour_CIELAB": {"L*": 74, "a*": 0, "b*": 4, "C*": 4}, "sunlight_absorbed_by_an_opaque_piece_percent": 44, "daylight_through_a_10_nm_film_percent": 27, "width_of_hyperbolic_range_eV": 0.0, "absorption_of_a_small_sphere_in_water_um2_per_um3": {"400 to 700 nm": 12, "700 to 1350 nm": 8.6}, "mean_interband_ε2_from_800_to_2500_nm": 12}, "ground_state": {"method": "r²SCAN", "program": "dft", "energy_above_hull_meV_per_atom": 6, "magnetic_order": "none"}, "notes_on_the_results": {"notes": ["The free electrons' plasma energy is 6.38 eV (6.4 across c and 6.3 along c). The mean ε₁ first rises through zero at 1.37 eV, but with an ε₂ of 7.9 that is too damped to count as a plasmon. The lowest zero that is sharp, or has little loss, is the plasmon at 11.52 eV.", "Up to 8 eV, the mean ε₂ of the transitions between bands has local peaks of 18 at 2.1 eV and 24 at 3.9 eV. It is already over 1 at 0.3 eV, the lowest energy that is looked at, so no onset is given. A clear window, in which it stays under 1 just above the plasmon, is looked for only where the plasmon lies under 5 eV.", "Between 0.5 and 5 eV, a small sphere of it in water absorbs with its most prominent peak at 1.30 eV, where its cross-section for each volume is 21 μm² per μm³ and ε is −3.7 + 6.1i for the polarisation that absorbs most. By 5 eV that cross-section has risen further, to 43. The sphere's plasmon needs ε₁ near −3.5 and a small ε₂.", "From 1.36 eV to 1.42 eV, ε₁ is negative for one polarisation and positive for another. But to count as hyperbolic it has to be larger in size than ε₂ in both, and no such range is 0.05 eV wide. Within that stretch it comes nearest at 1.38 eV, where ε is 1.4 + 7.5i across c and −1.6 + 9.3i along c.", "The remaining notes are on the crystal's structure and ground state.", "Another structure of this formula, one built by analogy with a form of PaSc₂Ru₃, in space group P-3m1, lies 6 meV per atom below the crystal."]}, "run_times": {"this_property": ["r²SCAN single point with independent-particle optics (6 atoms, 588 k-points, 147-point k-mesh for the optics, 103 bands, k·p interpolation between the k-points): 25 s on 4 vCPUs (AMD EPYC)."]}}